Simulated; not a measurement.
{"formula": "Na2Pt3Ga", "space_group": "R-3m", "property": "Bader charges", "method": {"name": "r²SCAN, with Bader's analysis of the density", "program": "our DFT code", "known_error": "In our tests on over 100 crystals, our DFT code's and VASP's mean charges of an element differed by 0.01 e in the median, and by about 0.3 e at most, in perchlorates, where our DFT code's match a calculation with all the electrons."}, "notes": ["A Bader charge is not an oxidation state: in a salt it's usually smaller, and in an alloy it also counts how the atoms share the space.", "Our own script averages the atoms' charges, and gives any maximum of the density on a bond between two like atoms of a non-metal or metalloid to those atoms.", "Electrons between the atoms, as in an electride, count as an atom's unless the density has a maximum there.", "The values leave out spin–orbit coupling."], "values": {"mean_charges_e": {"Na": 0.82, "Pt": -0.74, "Ga": 0.59}, "mean_basin_volumes_Å3": {"Na": 8.3, "Pt": 24.4, "Ga": 14.3}}, "structure": {"cell": {"a": 5.449, "c": 12.147}, "sites": [["Na", "6c", 0, 0, 0.3793], ["Pt", "9d", 0.5, 0, 0.5], ["Ga", "3a", 0, 0, 0]], "relaxed_in": "r²SCAN", "starting_structure": "a calculated one from the Open Quantum Materials Database"}, "ground_state": {"method": "r²SCAN", "program": "our DFT code", "energy_above_hull_meV_per_atom": 0, "magnetic_order": "none"}, "run_times": {"this_property": ["Our DFT code, r²SCAN single point with Bader charges (6 atoms, 1,024 k-points): 28 s on 4 vCPUs (Intel Xeon)."]}}